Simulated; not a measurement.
{"formula": "NbV2Fe3", "space_group": "P4/mmm", "property": "orbital make-up of the electronic states", "method": {"name": "r²SCAN, with Löwdin's projections of the states", "program": "our DFT code", "known_error": "In our tests on 61 crystals, our DFT code and VASP agreed within 0.05 eV on a centre and 1 point on a share nine times in ten, but another choice of orbitals often changes a share by 10 to 60% of itself, and typically moves a centre by 0.1 eV, or by 0.3 for an early metal's d and 0.7 for a metal's p."}, "notes": ["Our DFT code projects the states on free atoms' orbitals, made orthogonal by Löwdin's method, and our own script averages over energy, so counts and shares are approximate.", "A shell's centre is the mean energy of the middle 80% of its filled states, over all its element's atoms, and its marks are the means around their 10% and 90% points. Its count includes its share of the bonds, so a formally empty shell has one too.", "Energies are from the Fermi level, and states are counted down to −12 eV, or −17 for Nb 4d and V 3d. A shell may have gaps between its marks, so its centre is a mean and needn't be a level. Weight in a distant band can pull a mark far out, and the centre too.", "Densities of states are of both spins, and are converged to about 5%, except beside narrow peaks and in dips. Those at the Fermi level are averaged over about 0.1 eV, so beside a steep edge they take in its tail.", "The rest of the states lies in shells that aren't named, such as most elements' outer s, or in no orbital, as between the atoms. Most metals' empty p shells aren't projected on, so their neighbours' counts and shares take in part of that weight.", "The remaining notes are on the crystal's structure and ground state.", "r²SCAN puts the magnetic metals Cr, Fe and Co too low in energy beside many of their compounds, so one that has been made can seem unstable, most of all where that element is among its competing phases.", "r²SCAN can give a metal moments that are too large, or that the real one lacks, and can choose the wrong order."], "values": {"filled_shells": {"Nb 4d": {"electrons_per_atom": 4.4, "centre_eV": -2.4, "lower_mark_eV": -4.5, "upper_mark_eV": -0.5}, "V 3d": {"electrons_per_atom": 3.9, "centre_eV": -2.41, "lower_mark_eV": -4.2, "upper_mark_eV": -0.8}, "Fe 3d": {"electrons_per_atom": 6.7, "centre_eV": -2.76, "lower_mark_eV": -4.3, "upper_mark_eV": -0.9}}, "states_at_the_fermi_level_per_eV_per_atom": 0.74, "mean_states_per_eV_per_atom_in_ranges_from_the_fermi_level": {"−1.5 to 0 eV": 0.92, "−0.3 to 0 eV": 0.7, "0 to 0.3 eV": 0.8, "0 to 1.5 eV": 1.25}, "shares_at_the_fermi_level_percent": {"Fe 3d": 41, "V 3d": 27, "Nb 4d": 17, "the rest": 15}, "states_at_the_fermi_level_per_eV_per_atom_of_its_element": {"Nb 4d": 0.75, "V 3d": 0.61, "Fe 3d": 0.61}}, "structure": {"cell": {"a": 2.958, "c": 9.118}, "sites": [["Nb", "1a", 0, 0, 0], ["V", "2g", 0, 0, 0.3393], ["Fe", "1d", 0.5, 0.5, 0.5], ["Fe", "2h", 0.5, 0.5, 0.1882]], "relaxed_in": "r²SCAN", "starting_structure": "a calculated one from the Alexandria database"}, "ground_state": {"method": "r²SCAN", "program": "our DFT code", "energy_above_hull_meV_per_atom": 88, "magnetic_order": "ferrimagnetic"}, "notes_on_the_results": {"notes": ["Within 1.5 eV of the Fermi level the density of states, per eV and atom and averaged over about 0.1 eV, is highest (1.65) at +1.35 eV. Within 1.5 eV of the Fermi level it is lowest (0.68) at −0.20 eV."]}, "run_times": {"this_property": ["Our DFT code, r²SCAN single point with density of states (6 atoms, 576 k-points, 3,872-point k-mesh for the density of states, spin-polarised): 28 s on 16 vCPUs (AMD EPYC)."]}}